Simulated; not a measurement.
{"formula": "Cs2Rb3CuSb2", "space_group": "R-3m", "property": "refractive index and optical absorption", "method": {"name": "r²SCAN+rVV10 by independent particles, moved to HSE06's gap, without excitons, local fields, phonons or spin–orbit coupling", "program": "dft", "known_error": "In our tests on 54 crystals with direct gaps over 1.2 eV, it missed the refractive index measured below the gap by 3% on average, while Abbe numbers were about a quarter too high, and absorption near the edge was often only half the measured."}, "notes": ["If p, d or f levels of Sb form a band edge, spin–orbit coupling mixes them, which can brighten a weak or forbidden transition, though not one that parity forbids.", "The onsets share the error of HSE06's gap. In our tests on 80 compounds of Cu or Ag, HSE06 missed the measured gap by 0.35 eV on average, and was usually too narrow.", "The remaining notes are on the crystal's structure and ground state.", "The gap in r²SCAN+rVV10 is typically 20 to 30% too narrow, by our tests."], "caution": "Some of these results are doubtful; see the notes after them.", "values": {"refractive_index_at_long_wavelengths": 2.52, "electronic_permittivity": 6.37, "refractive_index_at_589_nm": 3.41, "refractive_index_at_589_nm_by_polarisation": {"across c": 3.11, "along c": 3.95}, "birefringence_at_long_wavelengths": 0.28, "birefringence_at_589_nm": 0.832, "abbe_number": null, "onset_of_direct_absorption_at_1_per_μm_eV": 2.06, "onset_above_band_gap_eV": 0.46, "onset_of_direct_absorption_at_10_per_μm_eV": 2.27, "direct_absorption_at_589_nm_per_μm": 3.0, "efficiency_of_an_ideal_solar_cell_0.5_μm_thick_by_direct_absorption_percent": 16.7}, "structure": {"cell": {"a": 6.247, "c": 28.547}, "sites": [["Cs", "6c", 0, 0, 0.1423], ["Rb", "3a", 0, 0, 0], ["Rb", "6c", 0, 0, 0.2845], ["Cu", "3b", 0, 0, 0.5], ["Sb", "6c", 0, 0, 0.4127]], "relaxed_in": "r²SCAN+rVV10", "starting_structure": "a calculated one from the Open Quantum Materials Database"}, "ground_state": {"method": "r²SCAN+rVV10", "program": "dft", "energy_above_hull_meV_per_atom": 11, "magnetic_order": "none"}, "notes_on_the_results": {"notes": ["Every transition is moved up by 0.24 eV, which makes the least direct gap 1.80 eV, as in HSE06. The band gap in HSE06 is 1.60 eV, and without phonons nothing is absorbed between the two.", "The transition across r²SCAN+rVV10's least direct gap, at Γ, is forbidden or nearly so: its Kane energy 2|p|²/m is under 0.01 eV. The first transition at that point whose mean Kane energy is 1 eV or more lies 0.46 eV higher.", "The polarisations' onsets lie close together: their spread, from where one reaches 1 per μm to where all do, is 0.01 eV.", "Up to 9 eV, the mean ε₂, smoothed by 0.1 eV, has peaks of 8.8 at 2.5 eV, 10 at 3.9 eV and 5.5 at 4.8 eV.", "Light of 589 nm lies above the direct gap, so the index there is the real part of a complex one, which we haven't tested and which can change fast with the wavelength. The mean index doesn't rise from 656 nm to 486, where it is 3.04 and 2.71, so it has no Abbe number.", "Sunlight (AM1.5G) offers 25.5 mA/cm² above the band gap of 1.60 eV, of which a film 500 nm thick on a mirror, with no reflection at its front, absorbs 14.1 by direct transitions. With only the radiative loss of a perfect absorber with that gap, a film's efficiency would be 16.7%.", "Spin–orbit coupling, which is left out, narrows the least direct gap by 0.15 eV, and may move the onsets by as much. The absorption at 589 nm could then be much stronger."]}, "run_times": {"this_property": ["HSE06 single point with band energies (8 atoms, 49 k-points, bands at 5 k-points): 16 s on 16 vCPUs (AMD EPYC).", "r²SCAN+rVV10 single point with independent-particle optics (8 atoms, 64 k-points, 101 bands, k·p interpolation between the k-points): 41 s on 4 vCPUs (Intel Xeon).", "r²SCAN+rVV10 single point with independent-particle optics (8 atoms, 64 k-points, 1 k-point for the optics, 18 empty bands): 31 s on 4 vCPUs (Intel Xeon).", "Together these used 9.1 vCPU-minutes."]}}